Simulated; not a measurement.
{"formula": "KAgCeCl6", "space_group": "P-31c", "property": "orbital make-up of the electronic states", "method": {"name": "r²SCAN+rVV10, with Löwdin's projections of the states", "program": "our DFT code", "known_error": "In our tests on 61 crystals, our DFT code and VASP agreed within 0.05 eV on a centre and 1 point on a share nine times in ten, but another choice of orbitals often changes a share by 10 to 60% of itself, and typically moves a centre by 0.1 eV, or by 0.3 for an early metal's d and 0.7 for a metal's p."}, "notes": ["Our DFT code projects the states on free atoms' orbitals, made orthogonal by Löwdin's method, and our own script averages over energy, so counts and shares are approximate.", "A shell's centre is the mean energy of the middle 80% of its filled states, over all its element's atoms, and its marks are the means around their 10% and 90% points. Its count includes its share of the bonds, so a formally empty shell has one too.", "Energies are from the valence-band top, and states are counted down to −12 eV, or −17 for K 3p, Ce 5d and Cl 3p. A shell may have gaps between its marks, so its centre is a mean and needn't be a level. Weight in a distant band can pull a mark far out, and the centre too.", "The shares of the highest filled and the lowest empty state are means over any states that are degenerate with them. Those within 0.3 eV can differ, since a flatter band nearby can outweigh that state.", "The rest of the states lies in shells that aren't named, such as most elements' outer s, or in no orbital, as between the atoms. Most metals' empty p shells aren't projected on, so their neighbours' counts and shares take in part of that weight.", "The d shell of Ce is wide enough to take in part of the neighbours' states, so its weight in the filled states can be too high.", "These states are calculated without spin–orbit coupling, which would split Ce 4f.", "The remaining notes are on the crystal's structure and ground state.", "r²SCAN+rVV10 puts Cu's and Ag's filled d levels too high, so such a compound's gap is typically 1 to 2 eV too narrow, and can close."], "structure": {"cell": {"a": 6.838, "c": 13.43}, "sites": [["K", "2b", 0, 0, 0], ["Ag", "2c", "1/3", "2/3", 0.25], ["Ce", "2d", "2/3", "1/3", 0.25], ["Cl", "12i", 0.0092, 0.3667, 0.6347]], "relaxed_in": "r²SCAN+rVV10", "starting_structure": "a calculated one from the Alexandria database"}, "values": {"filled_shells": {"K 3p": {"electrons_per_atom": 6.0, "centre_eV": -11.96, "lower_mark_eV": -12.0, "upper_mark_eV": -11.9}, "Ag 4d": {"electrons_per_atom": 9.9, "centre_eV": -1.59, "lower_mark_eV": -3.2, "upper_mark_eV": -0.1}, "Ce 5d": {"electrons_per_atom": 1.9, "centre_eV": null, "lower_mark_eV": null, "upper_mark_eV": -2.1}, "Ce 4f": {"electrons_per_atom": 1.0, "centre_eV": -1.66, "lower_mark_eV": -2.4, "upper_mark_eV": -0.3}, "Cl 3p": {"electrons_per_atom": 5.4, "centre_eV": -2.27, "lower_mark_eV": -3.3, "upper_mark_eV": -1.1}}, "shares_within_0.3_eV_of_the_valence_band_top_percent": {"Ag 4d": 49, "Cl 3p": 45, "Ce 4f": 4, "Ce 5d": 1, "the rest": 1}, "shares_within_0.3_eV_of_the_conduction_band_bottom_percent": {"Ce 4f": 96, "Cl 3p": 3}, "shares_of_the_highest_filled_state_percent": {"Ag 4d": 48, "Cl 3p": 47, "Ce 4f": 3, "Ce 5d": 1, "the rest": 1}, "shares_of_the_lowest_empty_state_percent": {"Ce 4f": 100}}, "ground_state": {"method": "r²SCAN+rVV10", "program": "our DFT code", "energy_above_hull_meV_per_atom": 28, "magnetic_order": "none"}, "notes_on_the_results": {"notes": ["Part of Ce 5d lies far down, among the s bands, which pull its lower mark down to −14.5 eV, and can pull its centre too, which comes out at −4.64 eV, so neither is given as a value.", "The highest energy at which K 3p holds most of the states is −11.89 eV, and the next band begins 8.25 eV above that."]}, "run_times": {"this_property": ["Our DFT code, r²SCAN+rVV10 single point with density of states (18 atoms, 75 k-points, 500-point k-mesh for the density of states): 59 s on 16 vCPUs (Intel Xeon)."]}}